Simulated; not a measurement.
{"fragment": "SiFCH3", "formula": "SiCH3F", "face": "ZrSi₂(021)", "about": "Part of a network of reactions for the thermal atomic layer deposition of ZrSi2 on itself. The slab was cut from the crystal at rev-vdW-DF2's lattice (a = 3.698, b = 14.789, c = 3.674 Å), and is 8.9 Å thick, with its lowest 56% of atoms held and Si outermost. In rev-vdW-DF2 it had the lowest surface energy, by only 2.8%, of 36 endings of 9 low-index faces that aren't polar, each in its smallest cell, at chemical potentials midway between those of the film's equilibria with its two neighbouring solids. In rev-vdW-DF2's tests of this slab with Cl, CO and an adatom, a finer k-mesh than the energies' moved an energy of adsorption by up to 0.02 eV (1.3%), a wider cell (where the site was the same) by 0.03 eV (2.3%), and more held layers by 0.10 eV (7.1%), where the percentages are of those energies' mean size. By rev-vdW-DF2's static energies this ending would take up more Si even at the film's Si-poor limit, so a lone fragment here binds to a face that would probably be partly covered.", "method": "Plane-wave PAW DFT. rev-vdW-DF2 made the structures and vibrations, from starts that learned potentials proposed, and r²SCAN+rVV10, optB88-vdW and RPBE are single points on those structures. optB88-vdW is close kin to rev-vdW-DF2, so their agreement shows little, and RPBE has no dispersion, so it binds large fragments too weakly. A star marks what is adsorbed. Each fragment is alone in its cell on a clean face, where a film that grows is crowded and rough. Energies are electronic, with no zero-point energy unless they say so. The slab is Zr18Si36, with its lowest 30 atoms held, in a cell of 0.92 nm² by 25 Å, with a dipole correction. Its k-mesh is 2×2 shifted for structures and 3×3 for energies, which are extrapolated from a Gaussian smearing of 0.2 eV. Each energy had a search for lower electronic states. rev-vdW-DF2's also tested for a magnet, and the other methods have spin only where it found one. Free molecules and solids were relaxed in rev-vdW-DF2 too, in cells and meshes of their own, and each method has one cutoff for them and the slab. Atoms count as bonded within 1.22 times the sum of their covalent radii plus 0.1 Å, and hollows of different stacking aren't told apart. Wavenumbers are with the slab held still, so by the reduced mass the stretch of a bond to one of its atoms is too low, by up to about half where that atom is much the lighter.", "search": "The learned potential PET-MAD relaxed 112 starts, which were made by docking it at random sites. It then tried 64 changes to the lowest. Another learned potential relaxed 144 more starts. DFT relaxed 5 of the proposed structures.", "known_errors": ["Against 9 binding energies of H, O and small molecules on Ru, Rh and Ir, derived from measurements, the mean absolute error was 0.33 eV (29% of the mean size) in rev-vdW-DF2, 0.49 (43%) in r²SCAN+rVV10, 0.33 (29%) in optB88-vdW and 0.29 (25%) in RPBE. In rev-vdW-DF2, all of them were too strong. RPBE's error is mostly that of NH₃ and two alkanes, which it binds too weakly or not at all. In rev-vdW-DF2, 7 differences between them of over 0.2 eV (0.61 on average) were 25% off, and 100% had the right sign. So rev-vdW-DF2 missed our pass mark (0.2 eV and 25%, with differences under 50% off and 85% right in sign). Trends between faces are barely tested. No measured case had a halogen, a precursor or a large ligand, or was on Mo or a compound.", "A random 75 early fragments were searched again, about three times as hard and from another seed. In rev-vdW-DF2 that found a state over 0.1 eV lower (3% of a mean formation energy) in 6 of them, by at most 0.8 eV. The larger ones among them had had about 50 to 65 starts on PET-MAD, where later ones have 112."], "first_starts_that_became_something_else_on_PET-MAD": {"SiCH3* + F*": 2}, "formation_energy_eV": {"reaction": "CH4(g) + SiH4(g) + HF(g) → SiFCH3* + 3 H2(g)", "rev-vdW-DF2": -1.77, "r²SCAN+rVV10": -1.92, "optB88-vdW": -1.77, "RPBE": -1.11, "range": "0.81 eV, 49% of their mean size (0.15 eV without RPBE)", "signs": "agree"}, "in_rev-vdW-DF2": {"bonded": "Si to 2 Si", "bonds_to_the_slab_Å": {"Si5–Si(s)": [2.41, 2.41]}, "own_bonds_Å": {"C1–H2": 1.1, "C1–H3": 1.1, "C1–H4": 1.1, "C1–Si5": 1.88, "Si5–F6": 1.64}, "bader_charge_e": 0.02, "bader_charges_e": {"C1": -0.72, "H2": 0.03, "H3": 0.03, "H4": 0.02, "Si5": 1.55, "F6": -0.89}, "work_function_eV": {"clean": 4.95, "with_it": 4.66}, "largest_move_of_a_slab_atom_Å": 0.13, "wavenumbers_cm-1": "56 97 104 121 141 164 265 293 675 725 743 794 1223 1390 1393 2936 3015 3025", "poses_and_their_eV_above_it_on_the_structures_mesh": [["Si to 2 Si and 1 Zr", 0.0], ["Si to 2 Si", 0.0], ["Si to 2 Si and 2 Zr", 0.07], ["Si to 1 Si and 1 Zr", 0.41]], "structure_Å": "C1 0.00 0.00 2.63; H2 -0.62 -0.66 3.25; H3 0.36 0.83 3.26; H4 0.86 -0.57 2.27; Si5 -1.01 0.68 1.21; F6 -2.22 1.49 1.96; Si(s) -1.82 -0.89 -0.44; Si(s) 0.13 2.02 -0.44"}, "run_times": ["a search for a fragment's poses with the learned potential PET-MAD (60 atoms): 277 s on 16 vCPUs (AMD EPYC).", "relaxations with a learned potential, and not DFT (60 atoms): 32 s on one shared H100.", "rev-vdW-DF2 relaxation of a slab, 6 runs (54 to 60 atoms): 18 to 92 s each on 16 vCPUs (AMD EPYC, Intel Xeon).", "rev-vdW-DF2 single point on a slab, with a search for lower electronic states, 4 runs (54 to 60 atoms): 11 to 268 s each on 16 vCPUs (AMD EPYC).", "r²SCAN+rVV10 single point on a slab, with a search for lower electronic states, 2 runs (54 to 60 atoms): 105 to 186 s each on 16 vCPUs (Intel Xeon).", "optB88-vdW single point on a slab, with a search for lower electronic states, 2 runs (54 to 60 atoms): 39 to 50 s each on 16 vCPUs (Intel Xeon).", "RPBE single point on a slab, with a search for lower electronic states, 2 runs (54 to 60 atoms): 15 to 16 s each on 16 vCPUs (AMD EPYC).", "rev-vdW-DF2 force constants of an adsorbate by finite differences in the DFT code (60 atoms): 376 s on 16 vCPUs (AMD EPYC)."]}